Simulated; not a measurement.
{"formula": "NaTl2Cr3F12", "space_group": "C2/m", "property": "Bader charges", "method": {"name": "r²SCAN+U (U = 1 eV on Cr), with Bader's analysis of the density", "program": "our DFT code", "known_error": "In our tests on over 100 crystals, our DFT code's and VASP's mean charges of an element differed by 0.01 e in the median, and by about 0.3 e at most, in perchlorates, where our DFT code's match a calculation with all the electrons."}, "notes": ["A Bader charge is not an oxidation state: in a salt it's usually smaller, and in an alloy it also counts how the atoms share the space.", "Our own script averages the atoms' charges, and gives any maximum of the density on a bond between two like atoms of a non-metal or metalloid to those atoms.", "The values leave out spin–orbit coupling.", "The remaining notes are on the crystal's structure and ground state.", "In our tests on five chlorides and bromides, the gap in r²SCAN with a U was up to 1.5 eV too narrow. We have tested no fluoride, whose gap may be several eV too narrow.", "r²SCAN+U can choose the wrong magnetic order, or give one to a crystal that really has none."], "values": {"mean_charges_e": {"Na": 0.92, "Tl": 0.9, "Cr": 2.07, "F": -0.75}, "mean_basin_volumes_Å3": {"Na": 9.3, "Tl": 32.7, "Cr": 7.4, "F": 14.5}}, "structure": {"cell": {"a": 12.54, "b": 7.281, "c": 7.064, "beta": 121.93}, "sites": [["Na", "2a", 0, 0, 0], ["Tl", "4i", 0.3422, 0, 0.1091], ["Cr", "2c", 0, 0, 0.5], ["Cr", "4f", 0.25, 0.25, 0.5], ["F", "4i", 0.1118, 0, 0.8094], ["F", "4i", 0.3058, 0, 0.5754], ["F", "8j", 0.0898, 0.1929, 0.458], ["F", "8j", 0.1813, 0.2029, 0.1941]], "relaxed_in": "r²SCAN+U (U = 1 eV on Cr)", "starting_structure": "a calculated one from the Alexandria database"}, "ground_state": {"method": "r²SCAN+U", "program": "our DFT code", "energy_above_hull_meV_per_atom": 6, "magnetic_order": "antiferromagnetic"}, "notes_on_the_results": {"notes": ["The remaining notes are on the crystal's structure and ground state.", "The crystal's relaxation began in space group R-3m with 18 atoms in the primitive cell, and didn't keep that symmetry."]}, "run_times": {"this_property": ["Our DFT code, r²SCAN+U single point with Bader charges (36 atoms, 108 k-points, spin-polarised): 83 s on 16 vCPUs (Intel Xeon)."]}}